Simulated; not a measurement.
{"formula": "CrMo2Se2S4", "space_group": "R3m", "property": "relaxed structure and formation energy", "method": {"name": "r²SCAN+rVV10", "program": "dft", "known_error": "On layered crystals in our tests, it missed measured formation enthalpies by 0.08 eV per atom and volumes by 1.9% on average. Its competing phases and elements may have used any of our builds. Put on one zero, their energies agreed within 0.13 meV per atom in nine of ten, but about one magnetic run in fifty ended in another state."}, "notes": ["A learned potential took the relaxation's first steps, and DFT finished it. No distortion of lower symmetry was looked for, except any that an order of spins or orbitals brings, so the crystal may be unstable against one.", "The hull is built from a list of measured and predicted phases of these elements, in the same method. Most of those were relaxed by a learned potential and then loosely by DFT, which in a few left the potential's cell as it was.", "In our tests the cohesive energies of 22 transition metals missed by 0.4 eV per atom on average, and a compound carries its elements' errors in proportion.", "A label such as Mo1 counts that element's sites, in the structure's order.", "Our list of phases has no other structure of this formula, so none was compared.", "Its gap is called direct or indirect in the zone of the magnetic cell, which is 4 times as large as the crystal's primitive cell and folds its bands.", "r²SCAN+rVV10 can choose the wrong magnetic order, or give one to a crystal that really has none."], "caution": "Some of these results are doubtful; see the notes after them.", "structure": {"cell": {"a": 3.203, "c": 56.737}, "sites": [["Cr", "3a", 0, 0, 0], ["Mo", "3a", 0, 0, 0.2213], ["Mo", "3a", 0, 0, 0.4454], ["Se", "3a", 0, 0, 0.3052], ["Se", "3a", 0, 0, 0.3615], ["S", "3a", 0, 0, 0.0849], ["S", "3a", 0, 0, 0.1394], ["S", "3a", 0, 0, 0.5274], ["S", "3a", 0, 0, 0.5819]], "relaxed_in": "r²SCAN+rVV10", "before_relaxation": {"source": "a calculated one from the Alexandria database", "space_group": "P3m1", "cell": {"a": 3.195, "c": 21.509}, "sites": [["Cr", "1a", 0, 0, 0], ["Mo", "1a", 0, 0, 0.3502], ["Mo", "1b", "1/3", "2/3", 0.6736], ["Se", "1b", "1/3", "2/3", 0.0734], ["Se", "1b", "1/3", "2/3", 0.9266], ["S", "1a", 0, 0, 0.6009], ["S", "1a", 0, 0, 0.7462], ["S", "1b", "1/3", "2/3", 0.2775], ["S", "1b", "1/3", "2/3", 0.4228]]}}, "values": {"formation_energy_eV_per_atom": -0.835, "energy_above_hull_meV_per_atom": 62, "cohesive_energy_eV_per_atom": 4.55, "band_gap_eV": 0.27, "gap_is_direct": false, "least_direct_gap_eV": 0.72, "density_g_per_cm3": 5.24, "volume_Å3_per_atom": 18.67, "magnetic_order": "antiferromagnetic", "kind_of_order_is_decided_in_this_method": true, "net_moment_μB_per_formula_unit": 0.0, "dimensions_of_bonding": 2, "is_polar": true, "nearest_neighbours_Å": {"Mo–S": 2.41, "Cr–Se": 2.44}, "neighbours": {"Cr": "6 Se at 2.44 Å [CrSe₆ trigonal prism]", "Mo1 and Mo2": "6 S at 2.41 Å and 6 Mo at 3.20 Å [MoS₆ trigonal prism]", "Se1 and Se2": "3 Cr at 2.44 Å", "S1, S2, S3 and S4": "3 Mo at 2.41 Å"}, "shortest_distances_of_other_pairs_Å": {"Cr–Cr": 3.2}, "lowest_mixture_of_other_formulas": [{"formula": "Mo3Se4S2", "space_group": "Cmcm", "share_of_atoms": 0.375, "formation_energy_eV_per_atom": -0.834, "structure_is_from": "our own calculations"}, {"formula": "MoS2", "space_group": "P6_3/mmc", "share_of_atoms": 0.292, "formation_energy_eV_per_atom": -0.991, "structure_is_from": "the Materials Project"}, {"formula": "Cr2S3", "space_group": "R-3", "share_of_atoms": 0.278, "formation_energy_eV_per_atom": -1.059, "structure_is_from": "the Materials Project"}, {"formula": "Se", "share_of_atoms": 0.056}], "energy_above_that_mixture_meV_per_atom": 62}, "notes_on_the_results": {"notes": ["The crystal's relaxation began in space group P3m1 with 9 atoms in the primitive cell, and didn't keep that symmetry.", "Through its 6 Se, Cr shares edges with 6 Cr. Through its 6 S, each Mo shares edges with 6 Mo.", "The strongest bonds, judged by their lengths, form layers, and the shortest contact between those is S–S at 3.61 Å.", "The formation energy is relative to antiferromagnetic bcc Cr, bcc Mo, trigonal Se and orthorhombic S₈.", "Calculated moments can open a gap as narrow as this crystal's in one that is really a metal, as r²SCAN's do in TaSe₂, though a real gap may also be wider."]}, "run_times": {"relaxation_and_ground_state": ["The learned potential PET-OMat, first guess at the structure, which DFT may not use (9 atoms): 11 s on 4 vCPUs (AMD EPYC).", "r²SCAN+rVV10 single point, 13 runs (9 atoms): from 7 s (49 k-points, spin-polarised) to 21 s (98 k-points, spin-polarised) on 4 vCPUs (AMD EPYC), summing to 3.3 min.", "r²SCAN+rVV10 single point, 12 runs (light settings): from 7 s (18 atoms, 64 k-points, spin-polarised) to 57 s (36 atoms, 64 k-points, spin-polarised) on 16 vCPUs (AMD EPYC), summing to 4.9 min.", "r²SCAN+rVV10 relaxation, 17 runs: from 4 s (9 atoms, 144 k-points, 2 steps) to 2.5 min (36 atoms, 32 k-points, spin-polarised, 10 steps) on 16 vCPUs (AMD EPYC), summing to 13 min.", "r²SCAN+rVV10 single point with band energies, 3 runs (36 atoms, 60 k-points, spin-polarised): from 2.0 min (bands at 30 k-points) to 2.3 min (bands at 65 k-points) on 16 vCPUs (AMD EPYC), summing to 6.3 min.", "Together these used 6.7 vCPU-hours."]}}